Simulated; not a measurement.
{"formula": "CrIrAl2", "space_group": "Fm-3m", "property": "Mössbauer parameters", "of": {"nucleus": "193Ir"}, "method": {"name": "r²SCAN", "program": "dft", "known_error": "In our tests its isomer shifts missed 7 measured ones by 0.12 mm/s on average, of a range of 2.5, but none was in an alloy."}, "notes": ["The parameters are for atoms at rest. They are calculated with harder PAW data than usual. Velocities are for the γ ray of 73 keV.", "The hyperfine field rests on the calculated magnetic order, leaves out its orbital and dipolar parts, which can be as large, and isn't given as a value. It has hardly been tested at this nucleus, and may be several times off.", "The isomer shift is against Ir metal, from the density at the nucleus by a straight line that is fitted to the measured shifts of 7 sites. So few sites make the known error itself unsure, and five of them are complex ions, which we calculated in salts of our own choice.", "The values leave out spin–orbit coupling.", "The remaining notes are on the crystal's structure and ground state.", "r²SCAN can give a metal moments that are too large, or that the real one lacks, and can choose the wrong order."], "structure": {"cell": {"a": 6.035}, "sites": [["Cr", "4a", 0, 0, 0], ["Ir", "4b", 0.5, 0.5, 0.5], ["Al", "8c", 0.25, 0.25, 0.25]], "relaxed_in": "r²SCAN", "starting_structure": "a calculated one from the Alexandria database"}, "values": {"sites": {"Ir": {"isomer_shift_mm_per_s": 0.1, "quadrupole_splitting_mm_per_s": 0, "contact_hyperfine_field_T": null}}}, "ground_state": {"method": "r²SCAN", "program": "dft", "energy_above_hull_meV_per_atom": 0, "magnetic_order": "ferromagnetic"}, "notes_on_the_results": {"notes": ["At Ir the calculation gives a contact hyperfine field of −117.5 T, counted as positive along the crystal's net spin moment.", "By Löwdin's projections, Ir's d orbitals hold 8.18 electrons. These counts move charge from anions to cations, so they compare only between sites with like neighbours, and to about 0.03 electron."]}, "run_times": {"this_property": ["r²SCAN single point with electric field gradients (4 atoms, 26×26×26 k-mesh, spin-polarised, 800 eV cutoff): 46 s on 16 vCPUs (AMD EPYC).", "r²SCAN single point with electric field gradients (4 atoms, 19×19×19 k-mesh, spin-polarised, 800 eV cutoff): 58 s on 4 vCPUs (AMD EPYC).", "r²SCAN single point (4 atoms, 16×16×16 k-mesh, spin-polarised): 21 s on 4 vCPUs (AMD EPYC).", "Together these used 18 vCPU-minutes."]}}